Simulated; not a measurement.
{"formula": "ScB12", "space_group": "Fm-3m", "property": "thermal expansion", "method": {"name": "the quasi-harmonic approximation to first order (Grüneisen's relation), by finite displacements in r²SCAN", "program": "The DFT code for the forces and stresses, with our own scripts for the phonons and their sums", "known_error": "In our test of r²SCAN on 24 metals, mostly elements, which left out unsettled results, the mean coefficient near 300 K was typically 10% from the measured one, and nine in ten were within 27%."}, "notes": ["Wavevectors q are in the reciprocal axes of the conventional cell."], "caution": "Some of these results are doubtful; see the notes after them.", "values": {"mean_linear_expansion_at_300_K_1e-6_per_K": null}, "structure": {"cell": {"a": 7.4}, "sites": [["Sc", "4a", 0, 0, 0], ["B", "48i", 0.5, 0.1693, 0.1693]], "relaxed_in": "r²SCAN", "starting_structure": "a measured one from the Crystallography Open Database"}, "ground_state": {"method": "r²SCAN", "program": "dft", "energy_above_hull_meV_per_atom": 0, "magnetic_order": "none"}, "notes_on_the_results": {"notes": ["The expansion isn't settled, since its modes vary so much over the zone that these wavevectors don't stand for them, to judge by the learned potential PET-OMAD, on a structure that the potential relaxed and DFT didn't. Also, at the wavevectors that were sampled some modes change so steeply with strain that by 300 K the terms which this first-order theory leaves out are large. The mode most at fault lies at 23 cm⁻¹, with 100% of its kinetic energy on B, and has a Grüneisen parameter of −238.6. Taken at face value it gives a mean linear coefficient of −13.3 × 10⁻⁶/K. The numbers that follow may be far off, and aren't counted as results. The phonons are frozen waves at 3 special wavevectors, in supercells of up to 52 atoms, with the crystal pulled and pushed by up to 0.8%. The wavevectors were chosen from the lattice alone, since none of the learned potentials could guide the choice.", "At 300 K the mean linear coefficient is −13.3 × 10⁻⁶/K. That is for the cell about which the crystal was pulled, since its energy at 0 K has no minimum near enough to be trusted. There the modes' mean Grüneisen parameter is −3.26, and the bulk modulus 222.8 GPa by Reuss's bound.", "The calculated modes' frequencies follow, in cm⁻¹ in the cell about which the crystal was pulled, with each one's Grüneisen parameter under an even pressure in brackets. At q = (1/2, 0, 0), which stands for 25.0% of the zone: 38 (−54), 2 × 147 (0.36), 169 (2.73), 2 × 224 (0.46), 2 × 275 (1.25), 291 (1.10), 411 (0.35), 448 (−0.19), 2 × 452 (0.28), 516 (1.29), 544 (0.44), 558 (1.07), 602 (0.97), 2 × 621 (0.97), 682 (1.19), 2 × 688 (1.29), 2 × 747 (1.11), 758 (1.25), 789 (0.98), 810 (1.26), 843 (1.32), 2 × 845 (1.21), 2 × 903 (1.16), 1006 (1.21), 1009 (1.24), 1011 (1.29), 1056 (1.44), 2 × 1077 (1.22), 1088 (1.22). At q = (1/2, 1/2, 0), which stands for 50.0% of the zone: 63 (−22), 155 (3.35), 178 (2.30), 184 (1.95), 234 (0.31), 247 (0.18), 279 (0.30), 305 (0.80), 375 (0.40), 383 (−0.19), 437 (0.55), 449 (0.24), 458 (−0.04), 463 (0.98), 547 (0.78), 561 (1.08), 563 (1.09), 614 (0.93), 669 (1.41), 670 (1.40), 681 (1.13), 686 (1.13), 686 (1.24), 733 (0.98), 766 (1.14), 784 (1.19), 826 (1.37), 843 (1.33), 867 (1.07), 880 (1.11), 907 (1.12), 918 (1.13), 1007 (1.18), 1013 (1.30), 1017 (1.29), 1050 (1.39), 1055 (1.27), 1066 (1.28), 1066 (1.21). At W, which stands for 25.0% of the zone: 23 (−239), 166 (2.95), 2 × 182 (2.36), 2 × 307 (0.14), 319 (−0.31), 322 (0.46), 362 (0.00), 395 (0.62), 2 × 421 (0.51), 2 × 456 (0.38), 541 (0.97), 573 (1.07), 577 (1.11), 606 (0.93), 2 × 648 (1.34), 2 × 675 (1.20), 687 (1.39), 715 (1.02), 788 (1.25), 2 × 820 (1.38), 825 (1.02), 880 (1.05), 2 × 906 (1.09), 950 (1.09), 1012 (1.12), 1022 (1.36), 1027 (1.30), 2 × 1042 (1.25), 2 × 1054 (1.32).", "In DFT the crystal has no imaginary mode at the wavevectors that were calculated for these numbers, at the volume that it has at rest. The electrons are smeared by 0.25 eV, which can hide an instability that comes from states near the Fermi level. The crystal is stable throughout the zone in the learned potential PET-OMAD, on a structure that the potential relaxed and DFT didn't. But in the learned potentials PET-MAD and PET-OMat, which relax the structure in place of DFT, the crystal has imaginary modes of 271i and 125i cm⁻¹ at rest or under a slight strain. None of the distortions that DFT tried, frozen in with nothing relaxed, lowers its energy noticeably. If it has a very soft mode after all, so few wavevectors miss what that adds. Left out are defects, melting and other changes of phase, and any anharmonicity beyond the modes' shift with strain.", "Its harmonic spectrum, by frozen waves, leaves it unsettled whether any mode is imaginary. The lowest came out at 67i cm⁻¹ at q = (2/5, 0, 0)."]}, "run_times": {"this_property": ["The learned potential PET-OMAD, relaxation, and quasi-harmonic phonons in supercells (13-atom unit cell): 60 s on 4 vCPUs (AMD EPYC).", "The learned potential PET-MAD, relaxation, and quasi-harmonic phonons in supercells (13-atom unit cell): 63 s on 4 vCPUs (AMD EPYC).", "The learned potential PET-OMat, relaxation, and quasi-harmonic phonons in supercells (13-atom unit cell): 60 s on 4 vCPUs (AMD EPYC).", "The learned potential PET-MAD, search for soft phonons and shears in small supercells, with nothing relaxed (13-atom unit cell, 3 irreducible q-points): 26 s on 4 vCPUs (AMD EPYC).", "The learned potential PET-OMat, search for soft phonons and shears in small supercells, with nothing relaxed (13-atom unit cell, 3 irreducible q-points): 23 s on 4 vCPUs (AMD EPYC).", "r²SCAN single point, 38 runs: from 8 s (26 atoms, 490 k-points) to 66 s (52 atoms, 80 k-points) on 16 vCPUs (AMD EPYC), summing to 21 min.", "r²SCAN single point, 11 runs (13 atoms): from 5 s (7×7×7 k-mesh) to 13 s (1,024 k-points) on 4 vCPUs (AMD EPYC), summing to 77 s.", "Together these used 5.9 vCPU-hours."]}}